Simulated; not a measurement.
{"formula": "VCoNiRh", "space_group": "Pmmm", "property": "relaxed structure and formation energy", "method": {"name": "r²SCAN", "program": "dft", "known_error": "On magnetic metals in our tests, it missed measured formation enthalpies by 0.08 eV per atom and volumes by 2% on average. Its competing phases and elements may have used any of our builds. Put on one zero, their energies agreed within 0.13 meV per atom in nine of ten, but about one magnetic run in fifty ended in another state."}, "notes": ["A learned potential took the relaxation's first steps, and DFT finished it. No distortion of lower symmetry was looked for, except any that an order of spins or orbitals brings, so the crystal may be unstable against one.", "The hull is built from a list of measured and predicted phases of these elements, in the same method. Most of those were relaxed by a learned potential and then loosely by DFT, which in a few left the potential's cell as it was.", "In our tests the cohesive energies of 22 transition metals missed by 0.4 eV per atom on average, and a compound carries its elements' errors in proportion.", "The states at the Fermi level are averaged over about 0.1 eV.", "Our list of phases has no other structure of this formula, so none was compared.", "r²SCAN puts the magnetic metals Cr, Fe and Co too low in energy beside many of their compounds, so one that has been made can seem unstable, most of all where that element is among its competing phases. In our tests, the formation energies of CoSb, Co₂P, Zr₂Co, HfCo₂, FeGe, FeSi and Cr₃Si lay about 0.1 to 0.2 eV per atom above measured ones, but those of Pt's alloys with Cr or Fe (CrPt₃, FePt, FePt₃ and Fe₃Pt) lay about as far below.", "r²SCAN can give a metal moments that are too large, or that the real one lacks, and can choose the wrong order."], "values": {"formation_energy_eV_per_atom": -0.243, "energy_above_hull_meV_per_atom": 13, "cohesive_energy_eV_per_atom": 5.12, "band_gap_eV": 0.0, "states_at_fermi_level_per_eV_per_atom": 0.44, "unenhanced_sommerfeld_coefficient_mJ_per_K2_per_mol_of_atoms": 1.04, "density_g_per_cm3": 9.45, "volume_Å3_per_atom": 11.93, "magnetic_order": "ferrimagnetic", "kind_of_order_is_decided_in_this_method": true, "net_moment_μB_per_formula_unit": 0.85, "dimensions_of_bonding": 3, "is_polar": false, "nearest_neighbours_Å": {"Co–Ni": 2.55, "V–Rh": 2.55}, "neighbours": {"V": "4 Rh at 2.55 Å, 4 Co at 2.56 Å and 4 Ni at 2.58 Å [cuboctahedron]", "Co": "4 Ni at 2.55 Å, 4 V at 2.56 Å and 4 Rh at 2.58 Å [cuboctahedron]", "Ni": "4 Co at 2.55 Å, 4 Rh at 2.56 Å and 4 V at 2.58 Å [cuboctahedron]", "Rh": "4 V at 2.55 Å, 4 Ni at 2.56 Å and 4 Co at 2.58 Å [cuboctahedron]"}, "shortest_distances_of_other_pairs_Å": {"V–V": 3.58, "Co–Co": 3.58, "Ni–Ni": 3.58, "Rh–Rh": 3.58}, "lowest_mixture_of_other_formulas": [{"formula": "VNi3", "space_group": "I4/mmm", "share_of_atoms": 0.333, "formation_energy_eV_per_atom": -0.223, "structure_is_from": "the Materials Project"}, {"formula": "VRh", "space_group": "Cmmm", "share_of_atoms": 0.25, "formation_energy_eV_per_atom": -0.442, "structure_is_from": "the Materials Project"}, {"formula": "Co", "share_of_atoms": 0.25}, {"formula": "VRh3", "space_group": "P6_3/mmc", "share_of_atoms": 0.167, "formation_energy_eV_per_atom": -0.424, "structure_is_from": "the Materials Project"}], "energy_above_that_mixture_meV_per_atom": 13}, "structure": {"cell": {"a": 3.582, "b": 3.634, "c": 3.665}, "sites": [["V", "1a", 0, 0, 0], ["Co", "1d", 0.5, 0, 0.5], ["Ni", "1g", 0, 0.5, 0.5], ["Rh", "1f", 0.5, 0.5, 0]], "relaxed_in": "r²SCAN", "before_relaxation": {"source": "a calculated one from the Alexandria database", "space_group": "Pmmm", "cell": {"a": 3.577, "b": 3.68, "c": 3.686}, "sites": [["V", "1a", 0, 0, 0], ["Co", "1d", 0.5, 0, 0.5], ["Ni", "1g", 0, 0.5, 0.5], ["Rh", "1f", 0.5, 0.5, 0]]}}, "notes_on_the_results": {"notes": ["The formation energy is relative to bcc V, ferromagnetic fcc Co (lower in r²SCAN than its usual form), ferromagnetic fcc Ni and fcc Rh.", "The VRh₃ in the mixture lies 9 meV per atom below a measured form, which is in space group Pm-3m (COD 1523066)."]}, "run_times": {"relaxation_and_ground_state": ["The learned potential PET-OMat, first guess at the structure, which DFT may not use (4 atoms): 8 s on 4 vCPUs (Intel Xeon).", "r²SCAN single point (4 atoms, 200 k-points, spin-polarised): 15 s on 4 vCPUs (AMD EPYC).", "r²SCAN relaxation, 3 runs (spin-polarised): from 12 s (4 atoms, 784 k-points, 6 steps) to 29 s (4 atoms, 4,394 k-points, 6 steps) on 16 vCPUs (AMD EPYC), summing to 56 s.", "r²SCAN single point, 13 runs (light settings): from 7 s (4 atoms, 896 k-points) to 33 s (8 atoms, 448 k-points, spin-polarised) on 4 vCPUs (AMD EPYC), summing to 3.5 min.", "r²SCAN single point, 3 runs (8 atoms, spin-polarised): from 12 s (448 k-points, light settings) to 16 s (10×10×10 k-mesh) on 16 vCPUs (AMD EPYC), summing to 42 s.", "r²SCAN single point with band energies (4 atoms, 4,394 k-points, bands at 667 k-points, spin-polarised): 20 s on 16 vCPUs (AMD EPYC).", "Together these used 47 vCPU-minutes."]}}